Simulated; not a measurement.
{"material": "amorphous SiO₂/largely crystalline HfO₂ with an oxide layer of 75% Pa and 25% Eu", "family": "dipole layers between amorphous silica and largely crystalline hafnia", "design": {"dopant": "Pa", "codopant": "Eu", "share": 25}, "added_cations_1e14_per_cm2": {"Eu": 1.81, "Pa": 5.44}, "method": "Learned potentials made this structure. NEP89 quenched the two films, and PET-MAD relaxed them, and then, with every mass set to 25 u, melted the middle of the stack at 5000 K, held it at 3200 K for 4.5 ps, cooled it to 1400 K in 9 ps and then to 100 K, and relaxed it. r²SCAN in VASP at 420 eV (PAW, Γ point, dipole correction) then relaxed it for up to 12 steps, towards 0.12 eV/Å. Atoms tagged 0 stayed where the potentials put them, and those tagged 2 moved as one body. A threshold shift is the vacuum step of a blank, which is the same stack with a layer of HfO₂, less this stack's. The learned potential is poor for open 4f shells, so it melted Y in place of Eu, and only the DFT relaxation tells the two apart. There Eu is trivalent, with its 4f electrons held in the core, so their levels are left out of the gap. Our DFT code has no PAW file of Eu, Gd or Yb with 4f in the core, so VASP calculated these cells. The undoped ones are our DFT code's.", "check_against_measurements": "This method missed its check: for six elements, differences between mean shifts were 0.32 V off, where 0.25 was allowed and predicting no change gives 0.44. That supports a large change's direction, and not its size. The other quantities are unchecked. No measured shift was compared for Eu. No measured shift was compared for Pa.", "limits": "There is no silicon channel, gate metal or fixed charge, and the layer was put at the interface by hand. The potentials have no explicit long-range electrostatics. PET-MAD's energies favour large dipoles more than r²SCAN's do, so it probably exaggerates differences between layers. The slab's free faces can set its gap. The melt's height is fixed by an assumed volume for each oxide, which the added thickness mostly repeats.", "note": "This is one small glass. Its step scatters from glass to glass by 0.6 to 1.2 V, depending on the layer, so only the mean of many is a prediction. A state's shares are of its weight inside VASP's PAW spheres, and another division would give other shares.", "zero_of_the_shifts": "The blank only adds HfO₂ to HfO₂, which should shift nothing, yet its vacuum step lies 0.26 ± 0.05 V from that of the stack with no layer, for an unknown cause. So the zero of these shifts is unsure by about that much, and those from the blank were mostly more negative than the measured ones.", "threshold_shift_of_all_cells_V": {"mean": -0.34, "standard_error": 0.055, "cells": 128, "mean_from_the_stack_with_no_layer": -0.075}, "r2SCAN": {"vacuum_step_hafnia_less_silica_eV": -1.214, "slab_gap_eV": 2.849, "highest_filled_state_shares": {"O": 0.83, "Si": 0.0, "Hf": 0.05, "Pa": 0.11, "Eu": 0.0}, "lowest_empty_state_shares": {"O": 0.02, "Si": 0.0, "Hf": 0.0, "Pa": 0.97, "Eu": 0.0}, "threshold_shift_V": -0.203, "largest_force_left_eV_per_angstrom": 0.302, "dopants": {"Eu": {"effective_coordination_number": 5.61, "oxygen_bond_angstrom": 2.349, "share_of_its_oxygens_on_Si": 0.6, "share_of_its_oxygens_on_Hf": 0.2}, "Pa": {"effective_coordination_number": 5.35, "oxygen_bond_angstrom": 2.186, "share_of_its_oxygens_on_Si": 0.34, "share_of_its_oxygens_on_Hf": 0.59}}, "Si_O_Si_bridges": 41, "oxygens_on_one_Si": 14, "O_O_bonds": 0}, "structure_from_the_learned_potentials": {"cell_angstrom": [10.5, 10.5, 30.0], "elements": "O O O O O O Si O O O O O Si Si O O Si O O Si O O Si Si O O O Si O Si Si O O O O O Si O O O Si O O Si Si Si O Si Si Si Si Si O O Si Si O O O O O Si O O Si O O O O O O O Hf O Hf Hf O Hf Hf Hf O Hf O O O O O O O Hf Hf O Hf Hf O O O O Hf O O O Hf O O O O Hf O O O O O Hf O O O Hf Hf Hf O Hf O O O Hf Hf O O O O O O O O O O Hf Hf O O O Hf O O Pa O O Pa O Eu O O O Pa O O Pa O O O Pa O Eu O O O O Pa O", "tags": "11011101000011110100001111110101011001101010001011111001111110011000000121112121222212212121211121221121211211122111211112222122112212222121112211111111111111111111111111", "positions_angstrom": [[4.555, 7.256, 13.806], [1.533, 3.922, 16.004], [5.738, 10.232, 6.407], [2.667, 8.262, 12.387], [0.903, 7.486, 9.599], [4.604, 1.65, 10.566], [6.43, 6.566, 7.636], [10.0, 5.786, 10.917], [1.25, 0.537, 7.52], [0.655, 1.933, 5.4], [3.642, 8.702, 6.845], [6.142, 5.999, 9.157], [4.664, 2.91, 11.607], [5.114, 6.857, 10.147], [10.053, 1.328, 9.205], [7.804, 4.95, 15.831], [0.728, 7.141, 8.036], [2.218, 1.839, 9.57], [9.621, 7.134, 5.49], [8.644, 1.46, 8.375], [10.139, 5.967, 7.794], [3.02, 0.403, 5.727], [3.455, 6.862, 12.692], [7.983, 0.306, 12.69], [7.255, 0.426, 14.136], [7.743, 9.294, 12.179], [5.97, 7.678, 15.985], [6.29, 4.341, 16.128], [0.461, 9.756, 5.295], [7.571, 7.971, 11.298], [0.999, 1.764, 8.557], [8.735, 7.968, 10.135], [2.16, 6.698, 7.384], [0.002, 8.124, 12.021], [6.004, 3.636, 11.014], [4.944, 6.432, 6.921], [1.363, 0.512, 5.904], [7.772, 2.496, 9.312], [9.564, 0.619, 12.758], [7.773, 0.113, 8.148], [3.504, 0.845, 9.737], [8.379, 9.39, 5.978], [0.327, 0.349, 15.049], [7.14, 9.61, 7.035], [4.124, 10.233, 6.785], [3.674, 7.267, 7.556], [2.252, 9.153, 17.573], [10.28, 2.947, 6.385], [10.176, 7.374, 10.624], [4.853, 6.715, 15.28], [2.958, 9.875, 12.286], [7.409, 2.825, 10.864], [6.046, 2.759, 15.831], [0.056, 8.493, 7.441], [9.87, 8.713, 5.988], [0.396, 1.01, 13.558], [8.856, 7.95, 14.579], [7.777, 6.519, 12.073], [4.265, 6.264, 11.406], [8.414, 9.25, 20.335], [8.451, 3.826, 11.63], [9.252, 5.818, 6.438], [8.962, 2.128, 6.923], [6.06, 8.031, 10.735], [8.906, 5.316, 12.02], [9.746, 4.379, 5.794], [3.961, 7.389, 9.151], [6.796, 8.162, 7.699], [7.65, 5.815, 6.843], [4.055, 0.388, 8.278], [0.745, 3.134, 7.7], [3.068, 10.108, 10.684], [5.282, 6.609, 23.175], [7.024, 5.545, 19.948], [2.236, 10.424, 15.793], [7.175, 7.583, 20.388], [5.281, 2.725, 24.648], [7.241, 3.721, 20.707], [3.532, 4.021, 24.278], [3.865, 8.424, 20.619], [1.782, 2.726, 24.651], [7.033, 9.272, 24.276], [0.032, 0.242, 22.89], [7.032, 2.772, 22.694], [5.98, 7.72, 18.674], [5.284, 7.977, 24.646], [5.282, 10.418, 24.7], [1.476, 0.999, 17.283], [3.53, 2.77, 22.694], [10.38, 8.818, 20.673], [3.532, 9.272, 24.276], [8.65, 1.509, 21.095], [7.03, 4.021, 24.278], [0.216, 5.602, 20.292], [3.119, 2.037, 18.872], [1.839, 1.458, 21.017], [3.532, 0.244, 22.887], [5.797, 9.262, 20.832], [8.78, 6.608, 23.176], [0.035, 8.022, 22.69], [9.064, 2.19, 16.214], [9.097, 6.862, 21.06], [0.032, 9.269, 24.277], [0.075, 0.132, 19.506], [3.533, 5.494, 22.889], [7.546, 0.04, 17.953], [3.487, 7.252, 18.947], [1.781, 6.608, 23.174], [8.438, 6.918, 18.269], [5.136, 4.116, 20.678], [3.142, 1.622, 15.029], [8.782, 7.976, 24.647], [8.781, 10.418, 24.705], [1.792, 3.441, 17.906], [3.614, 6.963, 16.357], [1.996, 9.277, 20.625], [0.033, 2.769, 22.696], [5.013, 5.606, 19.214], [10.437, 2.327, 20.512], [2.178, 0.261, 19.178], [9.694, 5.328, 13.459], [5.283, 1.358, 23.176], [3.533, 8.021, 22.692], [1.782, 5.167, 24.701], [5.281, 5.168, 24.703], [4.538, 8.522, 17.526], [1.782, 1.358, 23.178], [8.783, 2.727, 24.651], [3.331, 4.482, 18.885], [0.837, 5.3, 18.321], [8.778, 5.167, 24.704], [7.03, 5.494, 22.889], [1.432, 3.895, 20.535], [7.035, 8.022, 22.691], [1.781, 7.976, 24.645], [7.034, 0.246, 22.888], [1.783, 10.417, 24.704], [3.405, 3.094, 20.561], [0.031, 4.021, 24.28], [0.316, 7.608, 19.17], [4.129, 9.895, 19.081], [5.174, 1.491, 21.047], [8.784, 1.359, 23.179], [0.03, 5.494, 22.89], [4.32, 10.034, 16.143], [1.43, 7.183, 17.431], [9.269, 4.096, 20.628], [7.036, 2.445, 19.243], [0.355, 7.338, 13.933], [3.268, 3.622, 11.846], [2.642, 3.556, 13.91], [0.039, 2.647, 18.546], [5.812, 4.871, 17.572], [1.683, 0.202, 12.906], [9.542, 0.566, 17.22], [5.21, 5.141, 15.114], [2.296, 5.93, 13.388], [8.284, 7.35, 16.45], [5.054, 2.509, 13.163], [7.375, 1.405, 11.655], [9.831, 8.998, 16.99], [6.705, 0.473, 19.911], [5.154, 6.826, 21.055], [9.858, 3.991, 15.289], [1.605, 8.463, 15.167], [4.239, 10.273, 13.183], [1.652, 6.624, 21.148], [0.611, 2.618, 13.68], [5.258, 1.051, 14.688], [10.456, 6.331, 15.926]]}, "structure_after_r2SCAN": {"cell_angstrom": [10.5, 10.5, 30.0], "elements": "O O O O O O Si O O O O O Si Si O O Si O O Si O O Si Si O O O Si O Si Si O O O O O Si O O O Si O O Si Si Si O Si Si Si Si Si O O Si Si O O O O O Si O O Si O O O O O O O Hf O Hf Hf O Hf Hf Hf O Hf O O O O O O O Hf Hf O Hf Hf O O O O Hf O O O Hf O O O O Hf O O O O O Hf O O O Hf Hf Hf O Hf O O O Hf Hf O O O O O O O O O O Hf Hf O O O Hf O O Pa O O Pa O Eu O O O Pa O O Pa O O O Pa O Eu O O O O Pa O", "tags": "11011101000011110100001111110101011001101010001011111001111110011000000121112121222212212121211121221121211211122111211112222122112212222121112211111111111111111111111111", "positions_angstrom": [[4.69, 6.896, 13.82], [1.94, 3.568, 16.164], [5.738, 10.232, 6.407], [2.804, 8.078, 12.42], [0.924, 7.46, 9.602], [4.629, 1.576, 10.578], [6.43, 6.566, 7.636], [10.09, 5.65, 10.907], [1.25, 0.537, 7.52], [0.655, 1.933, 5.4], [3.642, 8.702, 6.845], [6.142, 5.999, 9.157], [4.754, 2.775, 11.669], [5.113, 6.827, 10.145], [10.053, 1.327, 9.199], [8.064, 4.656, 15.853], [0.728, 7.141, 8.036], [2.206, 1.746, 9.603], [9.621, 7.134, 5.49], [8.644, 1.46, 8.375], [10.139, 5.967, 7.794], [3.02, 0.403, 5.727], [3.541, 6.647, 12.707], [8.213, 0.133, 12.682], [7.441, 0.313, 14.098], [7.894, 9.123, 12.229], [6.286, 7.232, 15.933], [6.56, 4.016, 16.117], [0.461, 9.756, 5.295], [7.635, 7.806, 11.35], [0.999, 1.764, 8.557], [8.79, 7.822, 10.181], [2.16, 6.698, 7.384], [0.088, 7.91, 12.107], [6.141, 3.466, 11.185], [4.944, 6.432, 6.921], [1.363, 0.512, 5.904], [7.78, 2.478, 9.326], [9.792, 0.387, 12.885], [7.773, 0.113, 8.148], [3.518, 0.775, 9.752], [8.379, 9.39, 5.978], [0.715, -0.048, 15.117], [7.14, 9.61, 7.035], [4.124, 10.233, 6.785], [3.674, 7.267, 7.556], [2.801, 8.68, 17.662], [10.28, 2.947, 6.385], [10.245, 7.251, 10.664], [5.072, 6.348, 15.276], [3.141, 9.674, 12.256], [7.541, 2.69, 10.917], [6.294, 2.446, 15.828], [0.056, 8.493, 7.441], [9.87, 8.713, 5.988], [0.658, 0.722, 13.668], [9.138, 7.704, 14.839], [7.871, 6.348, 12.11], [4.299, 6.134, 11.362], [9.006, 8.773, 20.392], [8.599, 3.672, 11.665], [9.252, 5.818, 6.438], [8.962, 2.128, 6.923], [6.11, 7.926, 10.818], [9.032, 5.166, 12.042], [9.746, 4.379, 5.794], [3.961, 7.389, 9.151], [6.796, 8.162, 7.699], [7.65, 5.815, 6.843], [4.055, 0.388, 8.278], [0.745, 3.134, 7.7], [3.2, 9.967, 10.66], [5.898, 6.096, 23.216], [7.559, 5.053, 19.903], [2.644, 9.899, 15.852], [7.806, 7.081, 20.339], [5.898, 2.212, 24.689], [7.825, 3.313, 20.788], [4.148, 3.508, 24.319], [4.472, 7.977, 20.701], [2.398, 2.213, 24.692], [7.649, 8.759, 24.317], [0.648, -0.271, 22.931], [7.648, 2.258, 22.735], [6.795, 7.487, 18.478], [5.901, 7.464, 24.687], [5.898, 9.904, 24.741], [1.902, 0.421, 17.362], [4.146, 2.257, 22.734], [10.979, 8.439, 20.789], [4.148, 8.759, 24.317], [9.278, 0.949, 21.164], [7.646, 3.508, 24.319], [0.791, 5.166, 20.389], [3.566, 1.582, 18.883], [2.452, 0.986, 21.083], [4.148, -0.27, 22.927], [6.42, 8.741, 20.833], [9.396, 6.094, 23.217], [0.652, 7.509, 22.73], [9.487, 1.795, 16.268], [9.644, 6.348, 21.14], [0.648, 8.756, 24.318], [0.665, -0.3, 19.62], [4.149, 4.981, 22.93], [8.245, -0.381, 18.012], [4.259, 6.811, 19.058], [2.398, 6.094, 23.215], [9.127, 6.393, 18.418], [5.705, 3.6, 20.763], [3.43, 1.185, 15.136], [9.399, 7.463, 24.688], [9.398, 9.905, 24.746], [2.245, 3.134, 18.068], [3.935, 6.605, 16.433], [2.593, 8.819, 20.716], [0.649, 2.256, 22.737], [5.505, 5.099, 19.347], [11.024, 1.843, 20.583], [2.758, -0.233, 19.222], [9.847, 5.15, 13.47], [5.899, 0.845, 23.216], [4.149, 7.508, 22.732], [2.398, 4.654, 24.742], [5.898, 4.654, 24.744], [5.01, 8.077, 17.566], [2.398, 0.844, 23.219], [9.4, 2.214, 24.692], [3.872, 4.002, 19.032], [1.304, 4.922, 18.414], [9.394, 4.654, 24.745], [7.647, 4.98, 22.929], [1.963, 3.379, 20.482], [7.652, 7.509, 22.731], [2.398, 7.463, 24.686], [7.651, -0.268, 22.929], [2.399, 9.904, 24.744], [3.977, 2.562, 20.604], [0.647, 3.508, 24.321], [0.923, 7.172, 19.392], [4.691, 9.439, 19.143], [5.762, 0.954, 21.092], [9.4, 0.846, 23.22], [0.646, 4.981, 22.931], [4.708, 9.602, 16.137], [1.588, 6.913, 17.406], [9.847, 3.601, 20.713], [7.651, 1.964, 19.398], [0.495, 7.056, 13.984], [3.412, 3.577, 11.913], [2.976, 3.258, 14.056], [0.532, 2.149, 18.593], [6.155, 4.563, 17.574], [1.901, 0.043, 12.856], [10.132, 0.251, 17.347], [5.439, 4.768, 15.097], [2.354, 5.747, 13.401], [8.485, 6.974, 16.701], [5.048, 2.234, 13.217], [7.636, 1.228, 11.628], [10.467, 8.445, 17.164], [7.369, -0.021, 20.057], [5.81, 6.367, 21.078], [10.178, 3.671, 15.371], [1.917, 8.034, 15.248], [4.439, 10.002, 13.164], [2.323, 6.046, 21.212], [0.873, 2.325, 13.844], [5.477, 0.734, 14.698], [10.727, 5.954, 15.936]]}, "run_times": ["melt and quench of 2 cells with the learned potential PET-MAD, 64 runs (170 atoms): 2,748 to 5,863 s each on 4 vCPUs (AMD EPYC, Intel Xeon).", "r²SCAN relaxation in VASP, 128 runs (170 atoms): 1,240 to 6,112 s each on 16 vCPUs (AMD EPYC, Intel Xeon).", "HSE06 single point in VASP, 4 runs (170 atoms): 1,778 to 3,280 s each on 16 vCPUs (AMD EPYC)."]}